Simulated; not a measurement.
{"formula": "HfSeS", "space_group": "P3m1", "property": "dielectric response", "method": {"name": "r²SCAN perturbation theory for the field, and r²SCAN+rVV10 finite displacements for the vibrations, at 0 K", "program": "dft"}, "notes": ["In our tests on crystals that have gaps under 1.5 eV and no Pb or Bi, the electronic permittivity was up to 40% off.", "The indices and the reflectance, at normal incidence, hold well below the gap and above the vibrations, and the polarisability is by Clausius and Mossotti's relation. A single permittivity is a mean over directions, and the single index and the reflectance follow from the mean electronic permittivity. The principal indices are listed lowest first, and the birefringence is their spread.", "Tensors have x along a and y in the plane of a and b, and a Born tensor is that of the atom at its site's listed position, with a row for each direction of the field.", "The listed frequencies are harmonic, at Γ and transverse, with each degenerate set given once. Stability away from Γ wasn't calculated.", "The static permittivity is for a cell that keeps its shape, so it leaves out any part from a piezoelectric strain.", "The values leave out spin–orbit coupling.", "The remaining notes are on the crystal's structure and ground state.", "With spin–orbit coupling a gap in r²SCAN+rVV10 is usually too narrow, so it needn't be nearer the real one than the gap without."], "caution": "The crystal's structure or ground state is in some doubt; see the notes after the results.", "structure": {"cell": {"a": 3.69, "c": 6.051}, "sites": [["Hf", "1a", 0, 0, 0], ["Se", "1b", "1/3", "2/3", 0.2655], ["S", "1c", "2/3", "1/3", 0.7708]], "relaxed_in": "r²SCAN+rVV10", "starting_structure": "a calculated one from the Materials Project"}, "values": {"static_permittivity": 27.8, "electronic_permittivity": 8.64, "ionic_permittivity": 19.2, "refractive_index": 2.94, "principal_refractive_indices": [2.286, 3.217, 3.217], "birefringence": 0.931, "reflectance_below_the_gap": 0.242, "electronic_polarisability_Å3_per_formula_unit": 12.2, "static_permittivity_tensor": [[38.8, 0, 0], [0, 38.8, 0], [0, 0, 5.76]], "electronic_permittivity_tensor": [[10.3, 0, 0], [0, 10.3, 0], [0, 0, 5.23]], "born_charges_e": [{"site": "Hf", "mean": 5.04, "tensor": [[6.66, 0, 0], [0, 6.66, 0], [0, 0, 1.8]]}, {"site": "Se", "mean": -2.38, "tensor": [[-3.19, 0, 0], [0, -3.19, 0], [0, 0, -0.76]]}, {"site": "S", "mean": -2.66, "tensor": [[-3.47, 0, 0], [0, -3.47, 0], [0, 0, -1.05]]}], "infrared_active_frequencies_cm-1": [115, 224, 228, 306], "permittivity_that_each_adds": [16.6, 0.07, 2.4, 0.11], "other_optical_frequencies_cm-1": [], "highest_polar_longitudinal_frequency_cm-1": 316}, "measured": ["Measured on HfSSe (CdI2 type, P-3m1): electronic permittivity 9.8 (in the basal plane, 298 K, infrared reflectance).", "Measured on HfSSe (CdI2 type, P-3m1): static permittivity 37 (in the basal plane, 298 K, from oscillator fit to reflectance, infrared reflectance)."], "ground_state": {"method": "r²SCAN+rVV10", "program": "dft", "energy_above_hull_meV_per_atom": 2, "magnetic_order": "none"}, "notes_on_the_results": {"notes": ["Of the 19.2 that the ions add to the mean permittivity, 16.6 comes from the vibration at 115 cm⁻¹ (kinetic energy 61% Se and 36% Hf) and 2.40 from that at 228 cm⁻¹ (85% S and 12% Se). The polar vibrations' mean frequency, weighted by what each adds and taken over inverse squares, is 122 cm⁻¹.", "The lowest optical vibration's kinetic energy is 61% Se and 36% Hf, and the highest one's 88% S and 12% Hf.", "The remaining notes are on the crystal's structure and ground state.", "At its size, the gap in r²SCAN+rVV10 is typically 20 to 40% too narrow, by our tests, and can be under half the real one."], "on_the_method": {"known_error": "In our tests against measurements, in r²SCAN, electronic permittivities over 5, in transition metals' compounds, were typically 16% too high (12 crystals), and static ones from 20 to 40 were 16% off (20, mostly measured at room temperature)."}}, "run_times": {"this_property": ["r²SCAN+rVV10 finite-difference Γ-point phonons with their ground state (3 atoms, 243 k-points): 24 s on 4 vCPUs (AMD EPYC).", "r²SCAN DFPT permittivity and Born charges with their ground state (3 atoms, 243 k-points, 1,125-point k-mesh for the density and further k-points of its own for the field's response): 1.8 min on 4 vCPUs (Intel Xeon Platinum 8259CL).", "Together these used 8.7 vCPU-minutes."]}}